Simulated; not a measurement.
{"molecule": "CaF", "what": "The cross section and rate for the ionisation of calcium monofluoride by electrons, with its polarisability, in the gas", "formula": "CaF", "about": "Each species is calculated as one molecule in vacuum, in its lowest form found. Molecules are chosen to fill series, and some have never been made.", "series": ["The ions of MF, in the gas", "The ions of CaX, in the gas"], "method": {"structure": "The lowest form found of the neutral, a doublet, from starts that the learned potential OrbMol-v2 proposed. It was relaxed in ωB97X-D3(BJ), in PySCF.", "cross_section": "The binary-encounter-Bethe (BEB) model of Kim and Rudd (Phys. Rev. A 50, 3954), a formula with no fitted constant, on the binding and kinetic energies of Hartree–Fock orbitals from PySCF 2.15.1. Those are in def2-TZVP. The level with the largest share (94%) of the orbital that ωB97X-D3(BJ)'s ion lacks is moved to ωB97M-V's vertical ionisation energy, as is any that lies above that, and the others keep Hartree–Fock's energies, which are often too deep. The rates depend strongly on those levels, so they're rougher than the peak. It's the total over all the ions that a collision gives, but leaves out excitation followed by autoionisation. Orbitals of like energies are listed together. Atoms beyond Ne have that basis uncontracted, and SBKJC core potentials, after Huo and Kim (Chem. Phys. Lett. 319, 576). Ionisation from those cores is left out.", "on_G₀W₀'s_levels": "The same sum, on ωB97X-D3(BJ)'s orbitals in that basis, with their binding energies from PySCF's G₀W₀ (density-fitted, by analytic continuation), and with no level moved. Each estimates a band of the photoelectron spectrum, without spin–orbit coupling, though beyond about 20 eV a real band often breaks up into satellites. Levels that DFT puts deeper than 40 eV only keep DFT's energies, and are marked so. A level's make-up is Löwdin's, in the free atoms' orbitals. Each spin has levels of its own, which only roughly stand for the ion's multiplets.", "dipole_and_polarisability": "ωB97M-V without its VV10 term, in PySCF, with all electrons in x2c-TZVPPall and diffuse functions. The polarisability is the electronic part alone, from the dipole in small static fields."}, "checks_against_measurements": ["On 13 measured peak cross sections of main-group molecules (etchants, CO2 and halides of Si, Ga, Ge and Sn), BEB on Hartree–Fock's levels is off by a mean of 1.54 Å² (20.6%), and it misses the limits that were set beforehand (20% in values, 50% in their differences, and 85% of those with the right sign). Its mean signed error is -9.8%, and its largest is 3.71 Å². Its differences between related molecules are 38% off, and 10 of the 11 that are clearly not zero have the right sign. On those 13, BEB on G₀W₀'s levels is off by 22.7%, and misses the limits too. On 7 more (alcohols, oxides of nitrogen and C2H2), which are too few to judge, the two are off by 12.5% and 20.6%, or 16.1% and 19.5% with a rough value for SiMe4.", "The rates, and the cross sections away from the peak, aren't checked.", "On 240 measured photoelectron bands up to 20 eV, of 50 small closed-shell molecules with no metal (matched in order), G₀W₀ is off by a mean of 0.24 eV (1.6%) and at most 1.0 eV, which passes the limit of 3% that was set beforehand. On 58 measured first bands of closed shells, many with heavy atoms, G₀W₀ is off by a mean of 0.15 eV (1.3%) and at most 0.5 eV, which passes the limit of 3% that was set beforehand. Radicals' aren't checked.", "On 16 measured polarisabilities (of hydrides, halides, three metallocenes and OsO4), ωB97M-V is off by a mean of 0.31 Å³ (3.6%), which passes the limit of 6% that was set beforehand, as do its trends. It had no case like this one, so this counts as unchecked."], "vertical_ionisation_energy_eV": {"ωB97M-V": 5.78, "PBE0-D3(BJ)": 5.92, "r²SCAN-D4": 5.78, "B2GP-PLYP-D3(BJ)": 5.92, "CCSD(T)": 5.89}, "Hartree–Fock_orbitals_[binding_eV,kinetic_eV,electrons]": [[5.9, 3.2, 1, "moved to the ionisation energy"], [14.2, 78.4, 4], [14.8, 81.2, 2], [38.7, 105.6, 2], [711.8, 1013.4, 2]], "BEB_cross_section_Å²": {"8 eV": 1.45, "10 eV": 2.4, "12 eV": 3.02, "15 eV": 3.61, "20 eV": 4.42, "30 eV": 5.09, "50 eV": 5.22, "70 eV": 5.0, "100 eV": 4.57, "200 eV": 3.46, "500 eV": 2.01, "1000 eV": 1.22}, "its_peak": {"eV": 43, "Å²": 5.25}, "BEB_rate_coefficient_for_Maxwellian_electrons_m³_per_s": {"kT = 2 eV": {"value": 2.8e-15, "with_the_methods'_highest_and_lowest_ionisation_energies": [2.5e-15, 2.9e-15]}, "kT = 3 eV": {"value": 9.5e-15, "with_the_methods'_highest_and_lowest_ionisation_energies": [8.7e-15, 9.5e-15]}, "kT = 5 eV": {"value": 2.8e-14, "with_the_methods'_highest_and_lowest_ionisation_energies": [2.6e-14, 2.8e-14]}, "kT = 10 eV": {"value": 7.2e-14, "with_the_methods'_highest_and_lowest_ionisation_energies": [6.9e-14, 7.2e-14]}}, "on_G₀W₀'s_levels": {"G₀W₀_levels_[binding_eV,kinetic_eV,electrons,make-up]": [[6.1, 3.6, 1, "83% Ca 4s"], [12.5, 78.9, 4, "98% F 2p"], [13.0, 82.1, 2, "96% F 2p"], [33.4, 106.9, 2, "98% F 2s"], [670.4, 1012.9, 2, "100% F 1s", "DFT's"]], "BEB_cross_section_Å²": {"8 eV": 1.08, "10 eV": 1.96, "12 eV": 2.55, "15 eV": 3.37, "20 eV": 4.34, "30 eV": 5.18, "50 eV": 5.48, "70 eV": 5.32, "100 eV": 4.91, "200 eV": 3.76, "500 eV": 2.2, "1000 eV": 1.34}, "its_peak": {"eV": 48, "Å²": 5.48}, "BEB_rate_coefficient_for_Maxwellian_electrons_m³_per_s": {"kT = 2 eV": 2.2e-15, "kT = 3 eV": 7.9e-15, "kT = 5 eV": 2.5e-14, "kT = 10 eV": 6.9e-14}, "agreement": "Its first level, at 6.09 eV, is 5% above ωB97M-V's vertical ionisation energy. Its peak is 5% above that on Hartree–Fock's levels, and its rate at kT = 3 eV is 17% below theirs."}, "in_ωB97M-V": {"dipole_moment_D": 3.17, "mean_polarisability_Å³": 17.5}, "atoms_in_ωB97X-D3(BJ)_Å": "Ca 0.000 0.000 0.000; F 0.202 0.791 1.789", "run_times": ["ωB97X-D3(BJ) relaxations of a neutral species, with its vibrations, and its single points in four functionals and with spin–orbit coupling, and its ions at that structure, its Hartree–Fock orbitals and its dipole in small fields, in PySCF (2 atoms): 50 s on 4 vCPUs (AMD EPYC).", "ωB97X-D3(BJ) single points of a neutral and its cation, with the neutral's Hartree–Fock orbitals and G0W0 levels, in PySCF (2 atoms): 11 s on 4 vCPUs (AMD EPYC)."]}